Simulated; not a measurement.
{"formula": "Cs2HgZn2Cl6", "space_group": "P-1", "property": "relaxed structure and formation energy", "method": {"name": "r²SCAN+rVV10", "program": "dft"}, "notes": ["DFT took every step of the relaxation. No distortion of lower symmetry was looked for, except any that an order of spins or orbitals brings, so the crystal may be unstable against one.", "The values with spin–orbit coupling rest on a further run, with no atom moved. All the others leave it out.", "The hull is built from a list of measured and predicted phases of these elements, in the same method. Most of those were relaxed by a learned potential and then loosely by DFT, which in a few left the potential's cell as it was.", "A label such as Cl1 counts that element's sites, in the structure's order.", "The formation energy is relative to bcc Cs, solid Hg, hcp Zn and Cl₂ molecules.", "Our list of phases has no other structure of this formula, so none was compared.", "The gap of a halide in r²SCAN+rVV10 is typically 25 to 35% too narrow, by our tests."], "caution": "Some of these results are doubtful; see the notes after them.", "values": {"formation_energy_eV_per_atom": -1.614, "energy_above_hull_meV_per_atom": 84, "cohesive_energy_eV_per_atom": 2.84, "band_gap_eV": 4.48, "gap_is_direct": false, "least_direct_gap_eV": 4.59, "density_g_per_cm3": 3.64, "volume_Å3_per_atom": 33.55, "magnetic_order": "none", "formation_energy_with_spin_orbit_eV_per_atom": -1.605, "band_gap_with_spin_orbit_eV": 4.39, "least_direct_gap_with_spin_orbit_eV": 4.52, "dimensions_of_bonding": 3, "is_polar": false, "nearest_neighbours_Å": {"Zn–Cl": 2.21, "Cs–Cl": 3.44, "Hg–Cl": 3.48}, "neighbours": {"Cs": "8 Cl at 3.44 to 3.76 Å, 2 Hg at 4.00 and 4.31 Å and 4 Zn at 4.01 to 4.29 Å", "Hg": "8 Cl at 3.48 to 4.31 Å and 4 Cs (2 at 4.00 and 2 at 4.31 Å)", "Zn": "4 Cl (2 at 2.21, 1 at 2.34 and 1 at 2.35 Å) [ZnCl₄ tetrahedron, angles 96 to 122°]", "Cl1": "2 Zn at 2.34 and 2.35 Å (84° apart) and 2 Cs at 3.50 and 3.76 Å", "Cl2": "1 Zn at 2.21 Å, 3 Cs (1 at 3.44, 1 at 3.56 and 1 at 3.65 Å) and 1 Hg at 3.48 Å", "Cl3": "1 Zn at 2.21 Å, 3 Cs (1 at 3.45, 1 at 3.62 and 1 at 3.73 Å) and 2 Hg at 3.67 and 4.06 Å"}, "shortest_distances_of_other_pairs_Å": {"Zn–Zn": 3.14}, "lowest_mixture_of_other_formulas": [{"formula": "CsZnCl3", "space_group": "Pnma", "share_of_atoms": 0.909, "formation_energy_eV_per_atom": -1.867, "structure_is_from": "our own calculations"}, {"formula": "Hg", "share_of_atoms": 0.091}], "energy_above_that_mixture_meV_per_atom": 84, "lower_form_from_a_second_start": {"space_group": "P-1", "cell": {"a": 6.738, "b": 8.518, "c": 6.056, "alpha": 85.29, "beta": 98.09, "gamma": 105.78}, "sites": [["Cs", "2i", 0.4556, 0.7453, 0.1541], ["Hg", "1a", 0, 0, 0], ["Zn", "2i", -0.0196, 0.6675, 0.5954], ["Cl", "2i", 0.3237, 0.3314, 0.3113], ["Cl", "2i", 0.0824, 0.4368, 0.7656], ["Cl", "2i", 0.2543, 0.8797, 0.6038]]}}, "structure": {"cell": {"a": 6.286, "b": 8.603, "c": 7.288, "alpha": 93.58, "beta": 101.59, "gamma": 105.57}, "sites": [["Cs", "2i", 0.4364, 0.7656, 0.2337], ["Hg", "1a", 0, 0, 0], ["Zn", "2i", 0.172, 0.5678, 0.6946], ["Cl", "2i", 0.1942, 0.4151, 0.4238], ["Cl", "2i", 0.1794, 0.4026, 0.9143], ["Cl", "2i", 0.41, 0.8158, 0.7403]], "relaxed_in": "r²SCAN+rVV10", "before_relaxation": {"source": "a calculated one from the Alexandria database", "space_group": "P-1", "cell": {"a": 6.674, "b": 8.57, "c": 9.085, "alpha": 100.66, "beta": 101.68, "gamma": 108.26}, "sites": [["Cs", "2i", 0.4283, 0.7104, 0.2552], ["Hg", "1a", 0, 0, 0], ["Zn", "2i", 0.1895, 0.6112, 0.6598], ["Cl", "2i", 0.1702, 0.3967, 0.4391], ["Cl", "2i", 0.1974, 0.4872, 0.8565], ["Cl", "2i", 0.4423, 0.8554, 0.6669]]}}, "notes_on_the_results": {"notes": ["The crystal's relaxation moved far from the starting structure.", "Through its 8 Cl, Hg shares edges with 2 Hg and 2 Zn, and corners with 6 Zn. Through its 4 Cl, Zn shares edges with 1 Hg and 1 Zn, and corners with 3 Hg. That count leaves out Cs.", "Started from a learned potential's guess instead, DFT relaxes the crystal into another form, with space group P-1 and 30.08 Å³ per atom, which is 22 meV per atom lower, and which the energy above the hull doesn't count.", "Neighbours in that form: Cs has 9 Cl at 3.46 to 3.81 Å and 2 Hg at 3.92 and 4.18 Å. Hg has 8 Cl at 3.50 to 3.99 Å, 2 Zn at 3.86 Å and 4 Cs (2 at 3.92 and 2 at 4.18 Å) [distorted HgCl₈ hexagonal bipyramid]. Zn has 4 Cl (2 at 2.20 and 2 at 2.37 Å) [ZnCl₄ tetrahedron, angles 93 to 125°]. Cl1 has 1 Zn at 2.20 Å, 3 Cs (1 at 3.46, 1 at 3.48 and 1 at 3.55 Å) and 1 Hg at 3.56 Å. Cl2 has 2 Zn at 2.37 Å (87° apart), 3 Cs (1 at 3.62, 1 at 3.80 and 1 at 3.81 Å) and 1 Hg at 3.79 Å. Cl3 has 1 Zn at 2.20 Å, 2 Hg at 3.50 and 3.99 Å and 3 Cs (1 at 3.57, 1 at 3.60 and 1 at 3.63 Å). The shortest Zn–Zn distance is 3.25 Å.", "The other values and the later notes are of the crystal, and not of that form.", "No moments survive from a start with parallel spins.", "The band gap is indirect, from the zone-boundary point k = (0.5, 0, −0.5) to the zone-boundary point k = (0, 0, 0.5). The least direct gap lies at the zone-boundary point k = (0, 0.5, 0). Here k is in the reciprocal axes of the conventional cell."], "on_the_method": {"known_error": "On compounds with a large volume per atom in our tests, it missed measured formation enthalpies by 0.06 eV per atom and volumes by 1.7% on average. Its competing phases and elements may have used any of our builds. Put on one zero, their energies agreed within 0.13 meV per atom in nine of ten, but about one magnetic run in fifty ended in another state."}}, "run_times": {"relaxation_and_ground_state": ["The learned potential PET-MAD, first guess at the structure, which DFT may not use (11 atoms): 15 s on 4 vCPUs (Intel Xeon).", "r²SCAN+rVV10 single point, 4 runs (11 atoms): from 5 s (120 k-points) to 13 s (24 k-points, spin-polarised) on 16 vCPUs, summing to 32 s.", "r²SCAN+rVV10 single point (11 atoms, 18 k-points): 9 s on 4 vCPUs (Intel Xeon).", "r²SCAN+rVV10 relaxation, 5 runs (11 atoms): from 5 s (36 k-points, 2 steps) to 13 s (18 k-points, 9 steps) on 16 vCPUs, summing to 45 s.", "r²SCAN+rVV10 single point with band energies, 2 runs (11 atoms, 36 k-points): 5 s (bands at 117 k-points) and 7 s (bands at 59 k-points) on 16 vCPUs (AMD EPYC).", "r²SCAN+rVV10+SOC single point with band energies (11 atoms, 18 k-points, bands at 12 k-points): 6 s on 16 vCPUs (AMD EPYC).", "Together these used 27 vCPU-minutes."]}}